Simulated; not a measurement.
{"formula": "SrO2", "space_group": "I4/mmm", "property": "relaxed structure and ground state", "method": {"name": "r²SCAN", "program": "dft", "in_general": "The crystal is relaxed with density functional theory in a plane-wave PAW code, using r²SCAN, a meta-GGA functional, with spin. DFT starts from a learned potential's guess (PET-MAD or PET-OMat) where that lies near the starting structure, and from the starting structure too where the guess goes far. A few collinear magnetic orders are tried wherever a moment survives, and the relaxation keeps the starting symmetry unless such an order lowers it. All this is at 0 K, for perfectly ordered crystals, without zero-point energy, spin–orbit coupling, a Hubbard U or long-range dispersion forces."}, "structure": {"cell": {"a": 3.538, "c": 6.675}, "sites": [["Sr", "2a", 0, 0, 0], ["O", "4e", 0, 0, 0.3885]], "relaxed_in": "r²SCAN", "starting_structure": "a measured one from the Crystallography Open Database", "before_relaxation": {"space_group": "I4/mmm", "cell": {"a": 3.55, "c": 6.55}, "sites": [["Sr", "2a", 0, 0, 0], ["O", "4e", 0, 0, 0.397]]}}, "values": {"volume_Å3_per_atom": 13.92, "density_g_per_cm3": 4.76, "formation_energy_eV_per_atom": -2.088, "cohesive_energy_eV_per_atom": 4.58, "band_gap_eV": 3.48, "least_direct_gap_eV": 3.48, "magnetic_order": "none"}, "measured": ["Measured at an unlisted temperature: a = 3.550 Å and c = 6.550 Å (Zeitschrift für Kristallographie 92, 344, 1935; COD 1010114). Cells that old were often given in kX units, and so may be 0.2% too short. The relaxed volume is 1.2% larger. In the measured cell, the relaxed fractional coordinates put every atom within 0.06 Å of its measured place."], "notes_on_the_results": {"notes": ["Relaxed SrO₂: space group I4/mmm, 3 atoms in the primitive cell, 13.92 Å³ per atom, 4.76 g/cm³", "Neighbours: Sr has 10 O (2 at 2.59 and 8 at 2.61 Å). O has 1 O at 1.49 Å and 5 Sr (1 at 2.59 and 4 at 2.61 Å). The shortest Sr–Sr distance is 3.54 Å.", "Formation energy: −2.088 eV per atom, from fcc Sr (space group Fm-3m, ferromagnetic in r²SCAN, unlike the real metal; the moments lower it by about 8 meV per atom) and O₂ molecules.", "Magnetism: no moments survive from a start with parallel spins.", "Band gap (r²SCAN): 3.48 eV, direct, at the zone-boundary point k = (0, 0, 1). Here k is in the reciprocal axes of the conventional cell."]}, "run_times": {"this_calculation": ["r²SCAN single point, 2 runs (3 atoms): 4 s (200 k-points, spin-polarised) and 4 s (864 k-points) on 4 vCPUs (Intel Xeon 6975P-C).", "r²SCAN relaxation (3 atoms, 200 k-points, 6 steps): 3 s on 4 vCPUs (AMD EPYC 9R45).", "r²SCAN single point with band energies, 2 runs (3 atoms, 200 k-points): 4 s (bands at 10 k-points) and 5 s (bands at 114 k-points) on 4 vCPUs (AMD EPYC).", "Together these used 80 vCPU-seconds."]}}